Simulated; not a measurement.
{"formula": "TiCu4Zn", "space_group": "F-43m", "property": "electric field gradients and quadrupole couplings", "method": {"name": "r²SCAN", "program": "dft", "known_error": "In our tests on 74 crystals, 83 quadrupole couplings of various elements lay typically 10% from the measured ones, and within 25% four times in five, though small ones can be far off."}, "notes": ["The gradients are for atoms at rest. Vzz is the tensor's principal value of largest size. A coupling is the size of eQVzz/h, for the isotope's tabulated quadrupole moment Q (Stone, IAEA, INDC(NDS)-0833, 2021)."], "structure": {"cell": {"a": 6.746}, "sites": [["Ti", "4a", 0, 0, 0], ["Cu", "16e", 0.6249, 0.6249, 0.6249], ["Zn", "4c", 0.25, 0.25, 0.25]], "relaxed_in": "r²SCAN", "starting_structure": "a calculated one from the Alexandria database"}, "values": {"sites": {"Ti": {"Vzz_1e21_V_per_m2": 0.0}, "Cu": {"Vzz_1e21_V_per_m2": -5.96, "asymmetry": 0.0, "Vzz_axis": "along ⟨111⟩", "isotope": "63Cu", "quadrupole_coupling_size_MHz": 31.7, "highest_NQR_line_MHz": 15.9}, "Zn": {"Vzz_1e21_V_per_m2": 0.0}}}, "ground_state": {"method": "r²SCAN", "program": "dft", "energy_above_hull_meV_per_atom": 58, "magnetic_order": "none"}, "notes_on_the_results": {"notes": ["Among the atoms of Cu, Vzz lies along 4 different directions.", "By Löwdin's projections, Cu's d orbitals hold 9.75 electrons, and dxy + dx²−y² − (dxz + dyz)/2 − dz² is −0.02, with z along the axis of Vzz. These counts move charge from anions to cations, so they compare only between sites with like neighbours, and to about 0.03 electron. A positive imbalance makes Vzz more positive, but uneven p orbitals, which aren't counted, often outweigh it."]}, "run_times": {"this_property": ["r²SCAN single point with electric field gradients, 2 runs (6 atoms): 9 s (13×13×13 k-mesh) and 16 s (17×17×17 k-mesh) on 4 vCPUs (AMD EPYC).", "r²SCAN single point (6 atoms, 11×11×11 k-mesh): 8 s on 4 vCPUs (AMD EPYC).", "Together these used 2.2 vCPU-minutes."]}}